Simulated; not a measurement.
{"formula": "Ba2La(CO3)3F", "space_group": "P2_1/m", "property": "Seebeck coefficient against doping and temperature", "of": {"carriers": "holes"}, "method": {"name": "Boltzmann equation at a constant relaxation time, on r²SCAN's bands with spin–orbit coupling", "program": "The DFT code and BoltzTraP2 26.3.1", "known_error": "In our only tests with gaps over 1 eV in r²SCAN, on three oxides and TiCoSb, whose gaps reach 2.2 eV, it fell short of all 14 measured coefficients, typically by a third. Our checks add no k-points between the lines that a note describes, so a value can occasionally be off by several times what they show, above all where many bands cross near an edge, as in a supercell."}, "notes": ["Each mass is that of one parabolic band with as many holes and the same conductivity or Seebeck coefficient.", "While one sign of carrier conducts, the coefficient depends on how the relaxation time changes with energy, and not on its length. The second set of values has scattering in proportion to the density of states, which in doped crystals missed measurements by more, nearly always falling short, and sometimes had the wrong sign.", "The highest power factor is sought among the dopings of 10¹⁷ to 10²¹ per cm³ that give the coefficient the carriers' own sign, and leave the Fermi level within 0.5 eV of the gap.", "Doping only moves the Fermi level in the static crystal's bands, which is crude at 10²¹ per cm³. Phonon drag and polarons are left out, and whether the crystal can be so doped or so heated isn't calculated.", "The remaining notes are on the crystal's structure and ground state.", "The gap in r²SCAN is typically 20 to 30% too narrow, by our tests."], "caution": "Some of these results are doubtful; see the notes after them.", "structure": {"cell": {"a": 6.656, "b": 5.118, "c": 13.144, "beta": 102.64}, "sites": [["Ba", "2e", 0.2152, 0.25, 0.4251], ["Ba", "2e", 0.2742, 0.25, 0.0835], ["La", "2e", 0.2262, 0.25, 0.7384], ["C", "2e", 0.6681, 0.25, 0.372], ["C", "2e", 0.7459, 0.25, 0.0718], ["C", "2e", 0.7856, 0.25, 0.7734], ["O", "2e", 0.611, 0.25, 0.799], ["O", "2e", 0.8083, 0.25, 0.3171], ["O", "2e", 0.8664, 0.25, 0.0086], ["O", "4f", 0.1221, 0.5338, 0.2375], ["O", "4f", 0.3215, 0.5322, 0.8989], ["O", "4f", 0.4016, 0.5309, 0.6039], ["F", "2e", 0.9814, 0.25, 0.5711]], "relaxed_in": "r²SCAN", "starting_structure": "a calculated one from the Materials Project"}, "values": {"net_doping_per_cm3": [1e+18, 1e+19, 1e+20, 1e+21], "seebeck_coefficient_microvolt_per_K": {"300 K": [610, 412, 214, 43], "600 K": [670, 472, 274, 89], "900 K": [709, 511, 313, 125]}, "seebeck_coefficient_with_scattering_by_density_of_states_microvolt_per_K": {"300 K": [604, 405, 207, 24], "600 K": [652, 454, 255, 54], "900 K": [681, 482, 283, 84]}, "seebeck_coefficient_by_axis_microvolt_per_K": {"best conducting": {"300 K": [610, 412, 214, 50], "600 K": [676, 478, 280, 103], "900 K": [721, 522, 325, 140]}, "second": {"300 K": [611, 412, 214, 28], "600 K": [658, 459, 260, 53], "900 K": [683, 485, 286, 82]}, "third": {"300 K": [526, 327, 131, 104], "600 K": [640, 442, 256, 188], "900 K": [764, 566, 378, 235]}}, "conductivity_over_relaxation_time_1e18_per_ohm_m_s": {"300 K": [0.0096, 0.096, 0.94, 7.9], "600 K": [0.0086, 0.086, 0.85, 7.1], "900 K": [0.0075, 0.075, 0.74, 6.3]}, "conductivity_over_relaxation_time_by_axis_1e18_per_ohm_m_s": {"best conducting": {"300 K": [0.019, 0.19, 1.9, 16], "600 K": [0.017, 0.17, 1.7, 15], "900 K": [0.016, 0.16, 1.6, 14]}, "second": {"300 K": [0.0099, 0.099, 0.98, 7.8], "600 K": [0.0086, 0.086, 0.84, 6.2], "900 K": [0.0069, 0.069, 0.67, 4.8]}, "third": {"300 K": [6.4e-05, 0.00062, 0.0048, 0.013], "600 K": [3.4e-05, 0.00033, 0.003, 0.025], "900 K": [3.1e-05, 0.00031, 0.003, 0.032]}}, "fermi_level_below_the_valence_band_top_eV": {"300 K": [-0.13, -0.07, 0.0, 0.14], "600 K": [-0.3, -0.18, -0.06, 0.13], "900 K": [-0.49, -0.31, -0.13, 0.1]}, "conductivity_mass_in_electron_masses": {"300 K": [2.9, 2.9, 3.0, 3.6], "600 K": [3.3, 3.3, 3.3, 4.0], "900 K": [3.7, 3.7, 3.8, 4.5]}, "seebeck_mass_in_electron_masses": {"300 K": [2.5, 2.5, 2.3, 1.4], "600 K": [2.0, 2.0, 1.9, 1.6], "900 K": [1.8, 1.8, 1.8, 1.6]}, "highest_power_factor_over_relaxation_time_1e10_W_per_m_K2_s": {"300 K": 4.6, "600 K": 8.0, "900 K": 11}, "doping_at_that_power_factor_per_cm3": {"300 K": 2e+20, "600 K": 3e+20, "900 K": 5e+20}, "seebeck_coefficient_at_that_power_factor_microvolt_per_K": {"300 K": 172, "600 K": 176, "900 K": 178}, "gap_of_these_bands_eV": 4.75}, "ground_state": {"method": "r²SCAN", "program": "dft", "energy_above_hull_meV_per_atom": 0, "magnetic_order": "none"}, "notes_on_the_results": {"notes": ["The bands have a gap of 4.75 eV, against a gap of 4.81 eV without spin–orbit coupling. r²SCAN puts empty f bands too low and filled ones too high, so these results would be unreliable if the narrow f bands of La lay near a band edge, which this calculation doesn't tell.", "The sums count the calculated bands' states within 1.2 eV of the band edges, with BoltzTraP2's limit on the Fermi function's argument (fd._FD_XMAX) set to 60. For the second set, our script finds the mean squared velocity at each energy in bins of 0.005 meV, on up to eight randomly shifted k-meshes.", "BoltzTraP2 interpolated the bands from 456 k-points that symmetry leaves distinct, and misses further points near the edges by about 1 meV. The crystal's lattice planes lie up to 12.8 Å apart, so each k-point near a band edge was put on a line of 16 across the zone, at right angles to those planes. As a check, the sums were repeated with lines of half as many, and with a Fourier series that is smoother from one line to the next, each time with other random shifts. That changes the given tables of Seebeck coefficients and conductivities by 1% or less, with a coefficient's size taken as at least 86 μV/K and at most 500.", "The values without an axis are for grains of all orientations side by side. In so low a symmetry the axes are the conductivity's principal ones, which are found anew at each doping and temperature. It can conduct under 5% as well along the third as it does at best, so the coefficient there is of little use."]}, "run_times": {"this_property": ["r²SCAN+SOC single point with band energies, 2 runs (32 atoms, 24 k-points): 38 s (bands at 33 k-points) and 68 s (bands at 84 k-points) on 16 vCPUs (AMD EPYC).", "r²SCAN+SOC single point with band energies, 3 runs (32 atoms, 24 k-points): from 2.1 min (bands at 124 k-points) to 12 min (bands at 125 k-points) on 16 vCPUs (Intel Xeon), summing to 17 min.", "BoltzTraP2, band interpolation and Boltzmann transport, 3 runs (32 atoms, 25 bands): from 31 s (232 irreducible k-points) to 47 s (456 irreducible k-points) on 4 vCPUs (AMD EPYC), summing to 2.1 min.", "Together these used 5.3 vCPU-hours."]}}